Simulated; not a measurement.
{"formula": "CaAgAs", "space_group": "P6_3/mmc", "property": "effective masses", "method": {"name": "r²SCAN without spin–orbit coupling or phonons, as the bare bands' conductivity masses, averaged over each edge's carriers at 300 K", "program": "The DFT code and BoltzTraP2 26.3.1", "known_error": "Our tests don't cover masses that fail their checks, or that are from a gap under 0.1 eV."}, "notes": ["Carrier masses, by BoltzTraP2 on the DFT code's bands in r²SCAN without spin–orbit coupling, whose gap is 0.07 eV. They are averaged over the carriers in all of a band edge's valleys at 300 K, with one relaxation time. The figures in these notes are only a guide, and aren't given as values."], "caution": "Some of these results are doubtful; see the notes after them.", "structure": {"cell": {"a": 4.459, "c": 7.785}, "sites": [["Ca", "2a", 0, 0, 0], ["Ag", "2c", "1/3", "2/3", 0.25], ["As", "2d", "1/3", "2/3", 0.75]], "relaxed_in": "r²SCAN", "starting_structure": "a calculated one from the Open Quantum Materials Database"}, "values": {"electron_mass_mₑ": null, "hole_mass_mₑ": null}, "ground_state": {"method": "r²SCAN", "program": "dft", "energy_above_hull_meV_per_atom": 42, "magnetic_order": "none"}, "notes_on_the_results": {"notes": ["Electrons, whose edge lies at Γ: 0.019 mₑ in the ab plane and 0.33 along c, with a harmonic mean of 0.027. Their density-of-states mass, with all bands and valleys, is 0.040 mₑ. At the edge's own wavevector, the next band lies 0.50 eV higher. Among the states within 0.1 eV of the edge, that vertical distance falls to about 0.40 eV.", "Holes, whose edge lies at Γ: 0.11 mₑ in the ab plane and 0.71 along c, with a harmonic mean of 0.15. Their density-of-states mass, with all bands and valleys, is 0.29 mₑ. Two bands meet at the edge, to within 5 meV.", "With a gap under 0.1 eV the masses are unsure, since a slight error in the levels could close it, or change a light mass greatly.", "The remaining notes are on the crystal's structure and ground state.", "The crystal lies 42 meV per atom above another structure of this formula, a measured one (COD 7209305) in space group P-62m.", "In r²SCAN, a gap as narrow as this crystal's is often half the real one, or less."]}, "run_times": {"this_property": ["r²SCAN single point with band energies, 4 runs (6 atoms, 405 k-points): from 15 s (bands at 86 k-points) to 22 s (bands at 59 k-points) on 4 vCPUs (Intel Xeon), summing to 76 s.", "r²SCAN single point with band energies, 2 runs (6 atoms, 405 k-points, bands at 320 k-points): 16 s each on 16 vCPUs (Intel Xeon).", "BoltzTraP2, band interpolation and Boltzmann transport (6 atoms, 4 bands, 254 irreducible k-points): 20 s on 4 vCPUs (AMD EPYC).", "Together these used 15 vCPU-minutes."]}}